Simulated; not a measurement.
{"step": "cyclo[CCCH(O)CHCHCH]* → CHCHCHCCCHO*", "face": "Mo(110)", "about": "Part of a network of reactions for the thermal atomic layer deposition of Mo on itself. The slab was cut from the crystal at rev-vdW-DF2's lattice (a = 3.149 Å), and is 6.7 Å thick, with its lowest 50% of atoms held. In rev-vdW-DF2's tests of this slab with Cl, CO and an adatom, a finer k-mesh than the energies' moved an energy of adsorption by up to 0.03 eV (1.5%), a wider cell (where the site was the same) by 0.02 eV (0.8%), and more held layers by 0.02 eV (0.9%), where the percentages are of those energies' mean size. ", "method": "Plane-wave PAW DFT in our DFT code. rev-vdW-DF2 made the structures and vibrations, from starts that learned potentials proposed, and r²SCAN+rVV10, optB88-vdW and RPBE are single points on those structures. optB88-vdW is close kin to rev-vdW-DF2, so their agreement shows little, and RPBE has no dispersion, so it binds large fragments too weakly. A star marks what is adsorbed. Each fragment is alone in its cell on a clean face, where a film that grows is crowded and rough. Energies are electronic, with no zero-point energy unless they say so. The slab is Mo64, with its lowest 32 atoms held, in a cell of 1.12 nm² by 22.5 Å, with a dipole correction. Its k-mesh is 2×2 shifted for structures and 3×3 for energies, which are extrapolated from a Gaussian smearing of 0.2 eV. Each energy had a search for lower electronic states. rev-vdW-DF2's also tested for a magnet, and the other methods have spin only where it found one. Wavenumbers are with the slab held still, so by the reduced mass the stretch of a bond to one of its atoms is too low, by up to about half where that atom is much the lighter. Reactants and products are each at their lowest found, and apart, from runs that aren't among those timed here. Atoms count as bonded within 1.22 times the sum of their covalent radii plus 0.1 Å, and hollows of different stacking aren't told apart.", "search": "The learned potential PET-MAD began 18 scans and 40 guesses with the bonds half made, and refined the lowest, which it also tried at 24 other places. Another learned potential climbed from 32 copies of the lowest tops. DFT tried 2 of the lowest paths, and a lower one may exist. Moves between sites and conformers are taken to be faster than the step. One calculator jumped between all these structures, which is the likely cause of any warning on its trajectory's energy.", "known_errors": ["Against 15 barriers of small molecules on Ru, Rh, Ir and NiAl, derived from measurements (three are those of functionals that match molecular beams, one of them RPBE), the mean absolute error was 0.41 eV (46% of the mean size) in rev-vdW-DF2, 0.50 (55%) in r²SCAN+rVV10, 0.35 (39%) in optB88-vdW and 0.16 (18%) in RPBE. On average rev-vdW-DF2 put the 7 from the gas 0.56 eV (77%) too low, the 5 splittings on the surface 0.29 eV (31%) too low and the 3 recombinations 0.28 eV (22%) too high. In rev-vdW-DF2, 29 differences between them of over 0.2 eV (0.87 on average) were 58% off, and 86% had the right sign. So rev-vdW-DF2 missed our pass mark (0.2 eV and 25%, with differences under 50% off and 85% right in sign). RPBE met it. Trends between faces are barely tested. No measured case had a halogen, a precursor or a large ligand, or was on Mo or a silicide.", "A random 162 steps were searched again on PET-MAD alone, about three times as hard and from another seed. In rev-vdW-DF2 its top was over 0.1 eV lower (about 14% of a typical barrier) in 24, and that much higher in 11. Only 10 of the lower ones were converged saddles that lead to the products, and those were at most 0.5 eV lower.", "As a test of the program alone, VASP made r²SCAN+rVV10 single points on the same structures for 1099 steps of smaller fragments without spin. Its barriers differed from our DFT code's by a mean 0.004 eV (0.6% of their mean size), and by at most 0.03."], "outcome": "The top is a saddle that was converged on DFT's forces, with a negative curvature along its mode. DFT relaxations from its two sides gave the structures before and after it. Those could stop at 0.05 eV/Å, so either may be a shelf and no true minimum.", "top_above_the_reactants_eV": {"rev-vdW-DF2": 0.86, "r²SCAN+rVV10": 0.92, "optB88-vdW": 0.91, "RPBE": 0.93, "range": "0.07 eV, 8% of their mean size (0.06 eV without RPBE)"}, "reaction_energy_eV": {"rev-vdW-DF2": -0.7, "r²SCAN+rVV10": -0.77, "optB88-vdW": -0.74, "RPBE": -0.74, "range": "0.07 eV, 9% of their mean size (0.07 eV without RPBE)", "signs": "agree"}, "rates": {"about": "By transition-state theory, at kT/h over the highest in free energy of the top and the two sides, with no tunnelling, diffusion or count of equivalent paths. Where two fragments meet, a constant is per site, and is to be multiplied by both coverages. The adsorbate's atoms vibrate harmonically on a rigid slab, with imaginary modes and those under 50 cm⁻¹ raised to that, which understates the entropy of what is loosely bound.", "°C": [200, 300, 400], "forward": {"rev-vdW-DF2_zero_point_change_to_the_top_eV": -0.12, "rev-vdW-DF2_prefactor_over_the_top_at_300_°C_per_s": "1.3e+13", "log10_rate_constant_per_s": {"rev-vdW-DF2": [5.1, 6.6, 7.6], "r²SCAN+rVV10": [4.5, 6.1, 7.2], "optB88-vdW": [4.6, 6.2, 7.3], "RPBE": [4.4, 6.0, 7.1], "range": [0.7, 0.6, 0.5], "range_without_RPBE": [0.6, 0.5, 0.4]}}, "backward": {"rev-vdW-DF2_zero_point_change_to_the_top_eV": -0.04, "rev-vdW-DF2_prefactor_over_the_top_at_300_°C_per_s": "5.8e+12", "log10_rate_constant_per_s": {"rev-vdW-DF2": [-3.5, -0.6, 1.4], "r²SCAN+rVV10": [-4.9, -1.8, 0.4], "optB88-vdW": [-4.5, -1.4, 0.7], "RPBE": [-4.6, -1.6, 0.6], "range": [1.4, 1.2, 1.0], "range_without_RPBE": [1.4, 1.2, 1.0]}}}, "in_rev-vdW-DF2": {"apart": {"cyclo[CCCH(O)CHCHCH]*": "O to 2 Mo; C to 1 Mo (×3); C to 3 Mo (×2); C to 2 Mo", "CHCHCHCCCHO*": "C to 3 Mo (×2); H to 1 Mo; C to 1 Mo (×3); C to 2 Mo; O to 3 Mo"}, "along_the_path": {"before": {"eV_against_the_top_on_the_structures_mesh": -0.5, "parting_C2–C10_Å": 1.56, "bonded": "O to 2 Mo; C to 3 Mo (×2); C to 2 Mo (×2); C to 1 Mo"}, "top": {"eV_against_the_top_on_the_structures_mesh": 0.0, "parting_C2–C10_Å": 1.95, "bonded": "O to 2 Mo; C to 1 Mo (×2); C to 3 Mo (×3); C to 2 Mo"}, "after": {"eV_against_the_top_on_the_structures_mesh": -0.93, "parting_C2–C10_Å": 2.83, "bonded": "O to 2 Mo; C to 1 Mo (×2); C to 2 Mo (×2); C to 3 Mo (×2); H to 1 Mo"}}, "at_the_top": {"bonds_to_the_slab_Å": {"O1–Mo(s)": [2.18, 2.23], "C2–Mo(s)": [2.5], "C4–Mo(s)": [2.17, 2.21, 2.57], "C5–Mo(s)": [2.18, 2.18, 2.34], "C6–Mo(s)": [2.42, 2.49], "C8–Mo(s)": [2.27], "C10–Mo(s)": [2.22, 2.31, 2.65]}, "own_bonds_Å": {"O1–C2": 1.39, "C2–C4": 1.47, "C4–C5": 1.44, "C5–C6": 1.49, "C6–C8": 1.45, "C8–C10": 1.45}, "bader_charge_e": -2.35, "bader_charges_e": {"O1": -1.1, "C2": 0.52, "C4": -0.52, "C5": -0.59, "C6": -0.22, "C8": -0.18, "C10": -0.46}, "work_function_eV": {"clean": 4.84, "with_it": 4.29}, "d_band_centre_of_the_bonded_atoms_when_clean_eV": -0.21, "largest_move_of_a_slab_atom_Å": 0.25, "wavenumbers_cm-1": "447i 153 187 219 300 319 341 367 425 451 467 481 542 603 714 751 791 840 849 924 958 1033 1046 1071 1126 1200 1231 1265 1305 2729 2939 3026 3045", "structure_Å": "O1 0.00 0.00 1.79; C2 -0.40 -1.27 2.20; H3 -0.26 -1.42 3.28; C4 -1.65 -1.72 1.55; C5 -1.84 -3.14 1.44; C6 -1.05 -4.23 2.06; H7 -1.52 -4.96 2.72; C8 0.35 -3.94 2.30; H9 0.87 -4.43 3.13; C10 0.83 -2.70 1.72; H11 1.80 -2.33 2.16; Mo(s) -1.36 0.39 0.12; Mo(s) 1.38 0.33 0.07; Mo(s) -0.34 -2.23 -0.11; Mo(s) -3.26 -2.15 0.11; Mo(s) -2.25 -4.76 0.03; Mo(s) 0.51 -4.86 0.23; Mo(s) 2.36 -2.30 0.02"}}, "run_times": ["a search for a fragment's poses with the learned potential PET-MAD (75 atoms): 641 s on 16 vCPUs (AMD EPYC).", "a search for a step's saddles with the learned potential PET-MAD (75 atoms): 791 s on 16 vCPUs (AMD EPYC).", "rev-vdW-DF2 search for a saddle and its ends in our DFT code, with the learned potential PET-MAD choosing the steps (75 atoms): 704 s on 16 vCPUs (AMD EPYC).", "rev-vdW-DF2 relaxation of a slab in our DFT code (64 atoms): 29 s on 16 vCPUs (AMD EPYC).", "rev-vdW-DF2 single point on a slab in our DFT code, with a search for lower electronic states, 3 runs (64 to 75 atoms): 19 to 422 s each on 16 vCPUs (AMD EPYC).", "r²SCAN+rVV10 single point on a slab in our DFT code, with a search for lower electronic states, 2 runs (64 to 75 atoms): 123 to 241 s each on 16 vCPUs (AMD EPYC).", "optB88-vdW single point on a slab in our DFT code, with a search for lower electronic states, 2 runs (64 to 75 atoms): 37 to 71 s each on 16 vCPUs (AMD EPYC).", "RPBE single point on a slab in our DFT code, with a search for lower electronic states, 2 runs (64 to 75 atoms): 32 to 57 s each on 16 vCPUs (AMD EPYC).", "searches for saddles and their ends with a learned potential, and not DFT (75 atoms): 16 s on one shared H100.", "rev-vdW-DF2 force constants of an adsorbate by finite differences in our DFT code, 2 runs (75 atoms): 537 to 789 s each on 16 vCPUs (AMD EPYC)."]}